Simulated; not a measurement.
{"formula": "CsVF6", "space_group": "R-3m", "property": "effective masses", "method": {"name": "r²SCAN without spin–orbit coupling or phonons, as the bare bands' conductivity masses, averaged over each edge's carriers at 300 K", "program": "The DFT code and BoltzTraP2 26.3.1"}, "notes": ["A carrier's mass is the harmonic mean over directions.", "The distance to the next band is the least at one k-point, among the states within 0.1 eV of the edge.", "Coordinates of k are in the reciprocal axes of the conventional cell.", "The remaining notes are on the crystal's structure and ground state.", "The gap of a halide in r²SCAN is typically 25 to 35% too narrow, by our tests."], "caution": "Some of these results are doubtful; see the notes after them.", "structure": {"cell": {"a": 5.644, "c": 15.357}, "sites": [["Cs", "3a", 0, 0, 0], ["V", "3b", 0, 0, 0.5], ["F", "18h", 0.1488, 0.8512, 0.433]], "relaxed_in": "r²SCAN", "starting_structure": "a calculated one from the Alexandria database"}, "values": {"electron_mass_mₑ": 22, "electron_masses_by_direction_mₑ": {"in the ab plane": 18, "along c": 39}, "electron_density_of_states_mass_mₑ": 20, "effective_density_of_conduction_states_at_300_K_per_cm3": 2.2e+21, "conduction_bottom_at": "Γ", "distance_to_the_next_conduction_band_eV": 0.0, "hole_mass_mₑ": 7.8, "hole_masses_by_direction_mₑ": {"in the ab plane": 9.0, "along c": 6.1}, "hole_density_of_states_mass_mₑ": 13, "effective_density_of_valence_states_at_300_K_per_cm3": 1.1e+21, "valence_top_at": "zone-boundary point k = (0, 0, 1.5)", "distance_to_the_next_valence_band_eV": 0.0}, "ground_state": {"method": "r²SCAN", "program": "dft", "energy_above_hull_meV_per_atom": 11, "magnetic_order": "none"}, "notes_on_the_results": {"notes": ["Two bands meet at the valence top, to within 5 meV.", "The remaining notes are on the crystal's structure and ground state.", "The crystal lies 11 meV per atom above another structure of this formula, one built by analogy with a form of CsNbF₆, in space group R-3."], "on_the_method": {"known_error": "We have no test on bands as narrow as its electrons' and holes', whose masses depend strongly on the functional, and whose real carriers often hop as small polarons."}}, "run_times": {"this_property": ["r²SCAN single point with band energies (8 atoms, 4×4×4 k-mesh, bands at 49 k-points): 9 s on 4 vCPUs (Intel Xeon).", "r²SCAN single point with band energies, 3 runs (8 atoms, 4×4×4 k-mesh): from 8 s (bands at 231 k-points) to 10 s (bands at 320 k-points) on 16 vCPUs (Intel Xeon), summing to 26 s.", "BoltzTraP2, band interpolation and Boltzmann transport (8 atoms, 9 bands, 240 irreducible k-points): 6 s on 4 vCPUs (AMD EPYC).", "Together these used 7.9 vCPU-minutes."]}}